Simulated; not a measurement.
{"material": "amorphous C₆₀B₄₀ at 2.356 g/cm³", "family": "covalent amorphous films", "design": {"base": "C", "second": "B", "second_percent": 40, "third": null, "third_percent": 0, "fourth": null, "fourth_percent": 0, "packing": 78}, "nominal_atomic_percent": {"B": 40.0, "C": 60.0}, "method": "One cell of this glass, which learned potentials quenched from the melt and DFT then relaxed. One cell's values scatter about the glass's. Springs hindered gas molecules from forming while it was hot, and where there is Si they also hinder any O from bonding to C or H. The density is an input. So fast a quench leaves far more dangling bonds than a real film has, and the composition may really crystallise or unmix. VASP then calculated the cells in r²SCAN+rVV10 at one k-point, without spin. A cell counts as relaxed if no force is over 0.15 eV/Å. A learned potential proposes how the ions follow a strain or a field, and directions in which it slides are pinned. That can leave one cell's modulus a fifth too high. The moduli are Voigt's averages, an upper bound. Neighbours are counted within 0.4 Å of the sum of their covalent radii but not across four-membered rings, and their means are over the atoms other than hydrogen. The mean bond length averages each kind of bond's median, and leaves out bonds to hydrogen. The formation energy is from the elements' crystals and molecules, whose runs had their own cutoff and k-meshes, with no correction. The electrons' responses are plain r²SCAN's. The spectrum is of independent electrons on a finer mesh, with the empty bands raised by HSE06's shift. The index is at 633 nm, from ε∞ in a finite field, with that spectrum's dispersion. A defect's absorption can pull a cell's index below √ε∞.", "check_against_measurements": {"summary": "Against measurements on deposited films, at their measured densities, this method's mean error, and its root-mean-square error in a change, were: Young's modulus 15% high and 31% (9 cases, and 4 with no value); index 31% high and 76% (10 cases, and 7 with no value); dielectric constant κ 4% low and 23% (13 cases, and 1 with no value). Over amorphous materials of all sorts, they were 1% high and 2% for 50 bond lengths, and 1% high and 13% for 53 coordination numbers. The index did no better than predicting no change. No formation energy or thermal conductivity was compared.", "properties": {"Young's modulus": {"bar": "missed, with an error in a change of 31%, against a bar of 22% and 143% for predicting no change", "least_change_taken_as_resolved": "37%"}, "dielectric constant κ": {"bar": "missed, with an error in a change of 23%, against a bar of 15% and 40% for predicting no change", "least_change_taken_as_resolved": "27%"}, "mean bond length": {"bar": "missed, with an error in a change of 2.7% among films, against a bar of 2% and 22% for predicting no change", "least_change_taken_as_resolved": "4%"}, "mean coordination number": {"bar": "missed, with an error in a change of 13% (15% among films), against a bar of 10% and 69% for predicting no change", "least_change_taken_as_resolved": "17%"}}, "failed": {"refractive index": "an error in a change of 76%, against a bar of 3.5% and 18% for predicting no change"}}, "atoms_in_the_cell": {"B": 40, "C": 60}, "density_g_per_cm3": 2.356, "youngs_modulus_gpa": 286.259, "mean_coordination": 3.74, "mean_bond_length_angstrom": 1.591, "formation_energy_ev_per_atom": 0.446, "pressure_gpa": -2.404, "bulk_modulus_gpa": 193.247, "shear_modulus_gpa": 114.219, "failures": [], "structure_from_the_learned_potential": {"cubic_cell_side_angstrom": 9.332, "positions_angstrom": {"B": [[4.041, 8.836, 1.014], [2.281, 0.313, 4.385], [2.167, 5.129, 0.316], [0.188, 1.681, 8.642], [0.469, 5.123, 0.669], [5.169, 7.276, 3.117], [6.734, 5.246, 5.618], [4.371, 4.16, 6.301], [6.733, 2.402, 9.02], [8.342, 3.198, 8.35], [7.171, 0.567, 0.463], [8.225, 2.143, 0.52], [2.978, 2.652, 3.353], [1.636, 3.673, 3.349], [4.45, 4.022, 0.517], [4.389, 0.732, 2.815], [6.254, 0.992, 4.102], [1.51, 2.469, 5.744], [5.534, 0.304, 7.501], [6.923, 6.492, 2.597], [3.418, 8.97, 8.594], [0.289, 0.739, 1.839], [6.036, 2.903, 2.13], [1.546, 5.693, 5.21], [0.397, 3.72, 2.151], [5.035, 1.645, 0.023], [1.473, 6.578, 9.012], [9.291, 5.424, 7.515], [7.85, 5.429, 0.51], [3.657, 1.416, 5.891], [3.209, 6.508, 9.31], [0.447, 5.044, 3.595], [9.234, 4.39, 5.209], [1.366, 0.05, 6.765], [8.694, 9.026, 8.614], [4.953, 6.687, 5.716], [7.325, 3.478, 4.344], [7.518, 8.718, 4.147], [8.788, 2.052, 4.153], [2.247, 8.458, 1.662]], "C": [[0.037, 0.538, 7.497], [4.903, 4.694, 3.959], [7.602, 5.098, 2.084], [2.786, 1.101, 3.093], [6.874, 7.292, 4.011], [1.583, 3.515, 6.899], [4.493, 7.13, 7.114], [7.738, 4.151, 5.85], [7.37, 0.327, 2.957], [7.57, 6.963, 0.288], [7.094, 7.552, 1.455], [3.734, 0.899, 0.191], [8.458, 2.701, 2.034], [5.076, 5.173, 5.353], [2.197, 3.158, 8.198], [4.116, 2.853, 5.429], [7.789, 1.824, 6.12], [8.811, 0.63, 0.496], [1.492, 7.834, 6.637], [2.036, 5.21, 3.805], [7.284, 3.71, 2.697], [4.055, 6.147, 8.028], [5.376, 9.171, 4.987], [1.702, 7.268, 5.376], [2.126, 1.018, 5.799], [2.397, 6.173, 2.795], [0.993, 4.786, 6.48], [2.008, 8.104, 4.238], [8.58, 1.278, 2.85], [1.862, 0.686, 1.798], [4.425, 3.161, 3.977], [4.687, 0.233, 6.25], [2.782, 7.954, 0.281], [7.341, 6.594, 5.218], [0.587, 3.036, 4.571], [0.874, 7.068, 7.706], [8.116, 8.768, 5.59], [5.107, 8.676, 2.118], [4.947, 5.618, 2.875], [2.986, 5.611, 1.553], [1.643, 2.124, 8.982], [8.397, 0.567, 6.402], [3.179, 4.087, 8.762], [6.683, 9.002, 1.721], [5.249, 1.998, 3.135], [5.566, 2.992, 0.595], [7.246, 2.028, 4.809], [4.286, 8.532, 7.341], [2.198, 7.568, 2.937], [7.915, 3.03, 6.853], [5.319, 7.754, 4.644], [8.693, 6.883, 7.338], [9.122, 5.216, 2.169], [6.26, 0.966, 8.558], [3.943, 4.782, 7.695], [8.158, 7.596, 8.522], [8.765, 4.666, 8.823], [8.161, 7.394, 6.032], [4.272, 5.122, 1.646], [2.398, 1.377, 0.582]]}}, "structure_relaxed_by_dft": {"cubic_cell_side_angstrom": 9.332, "positions_angstrom": {"B": [[4.028, 8.819, 0.983], [2.273, 0.319, 4.332], [2.11, 5.209, 0.303], [0.157, 1.704, 8.635], [0.453, 5.028, 0.72], [5.156, 7.283, 3.096], [6.764, 5.238, 5.611], [4.429, 4.131, 6.283], [6.704, 2.434, 8.975], [8.315, 3.213, 8.382], [7.129, 0.52, 0.481], [8.214, 2.168, 0.533], [2.938, 2.641, 3.331], [1.615, 3.662, 3.408], [4.425, 4.022, 0.515], [4.362, 0.716, 2.737], [6.247, 0.985, 4.065], [1.532, 2.505, 5.725], [5.566, 0.278, 7.511], [6.898, 6.475, 2.607], [3.519, 8.939, 8.567], [0.259, 0.717, 1.832], [6.035, 2.891, 2.123], [1.351, 5.734, 5.176], [0.333, 3.646, 2.28], [5.017, 1.631, 0.019], [1.676, 6.871, 9.001], [9.245, 5.418, 7.569], [7.795, 5.437, 0.524], [3.757, 1.412, 5.874], [3.347, 6.442, 9.323], [0.436, 5.095, 3.586], [9.254, 4.379, 5.247], [1.433, 0.139, 6.712], [8.827, 9.016, 8.61], [4.962, 6.671, 5.674], [7.281, 3.468, 4.368], [7.473, 8.703, 4.176], [8.755, 2.029, 4.175], [2.23, 8.415, 1.644]], "C": [[0.082, 0.589, 7.464], [4.912, 4.685, 3.934], [7.577, 5.078, 2.092], [2.776, 1.088, 3.032], [6.851, 7.276, 4.039], [1.628, 3.572, 6.884], [4.562, 7.085, 7.093], [7.746, 4.149, 5.896], [7.343, 0.3, 2.978], [7.618, 6.985, 0.315], [7.082, 7.553, 1.455], [3.707, 0.899, 0.148], [8.424, 2.674, 2.075], [5.091, 5.162, 5.323], [2.171, 3.182, 8.214], [4.247, 2.827, 5.429], [7.735, 1.819, 6.148], [8.778, 0.627, 0.502], [1.485, 7.941, 6.604], [2.012, 5.213, 3.85], [7.252, 3.697, 2.714], [4.155, 6.102, 8.009], [5.42, 9.163, 4.975], [1.576, 7.312, 5.355], [2.218, 1.088, 5.76], [2.382, 6.145, 2.832], [0.947, 4.789, 6.543], [1.931, 8.124, 4.209], [8.556, 1.241, 2.875], [1.83, 0.649, 1.767], [4.435, 3.136, 3.98], [4.753, 0.218, 6.228], [2.867, 7.901, 0.232], [7.37, 6.578, 5.238], [0.535, 3.005, 4.644], [0.899, 7.208, 7.707], [8.105, 8.769, 5.603], [5.081, 8.657, 2.102], [4.967, 5.617, 2.855], [2.935, 5.545, 1.607], [1.626, 2.138, 8.984], [8.402, 0.592, 6.401], [3.19, 4.093, 8.739], [6.652, 9.0, 1.737], [5.227, 1.957, 3.078], [5.536, 2.993, 0.6], [7.167, 2.029, 4.839], [4.372, 8.502, 7.333], [2.179, 7.551, 2.929], [7.86, 3.028, 6.898], [5.327, 7.751, 4.625], [8.748, 6.882, 7.36], [9.118, 5.187, 2.152], [6.251, 0.964, 8.592], [3.994, 4.733, 7.659], [8.223, 7.635, 8.542], [8.747, 4.674, 8.871], [8.175, 7.397, 6.048], [4.257, 5.147, 1.622], [2.373, 1.362, 0.551]]}}, "run_times": ["melt and quenches on learned NEPs in LAMMPS, and an anneal on PET-MAD-S 1.6, 6 runs (100 atoms): 3,698 to 3,857 s each on 4 vCPUs (Intel Xeon).", "r²SCAN+rVV10 relaxation in VASP, 6 runs (100 atoms): 366 to 933 s each on 16 vCPUs (AMD EPYC, Intel Xeon).", "r²SCAN response to a field in VASP, with no result, 3 runs: 40 to 46 s each on 16 vCPUs (AMD EPYC, Intel Xeon).", "r²SCAN+rVV10 elastic constants in VASP, 6 runs (100 atoms): 555 to 897 s each on 16 vCPUs (AMD EPYC, Intel Xeon).", "HSE06 levels in VASP, 4 runs (100 atoms): 44 to 60 s each on 16 vCPUs (AMD EPYC, Intel Xeon).", "r²SCAN optical spectrum in VASP, 4 runs (100 atoms): 258 to 269 s each on 16 vCPUs (AMD EPYC, Intel Xeon).", "r²SCAN response to a field in VASP (100 atoms): 1,010 s on 16 vCPUs (AMD EPYC).", "r²SCAN+rVV10 force constants in VASP (100 atoms): 598 s on 16 vCPUs (AMD EPYC)."]}